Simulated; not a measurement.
{"film": "NiSi2", "face": "NiSi₂(111)", "precursor": "Ni(CH2CHCH2)2", "co_reactants": ["Si2Cl6", "H2"], "about": "A calculated cycle of thermal atomic layer deposition (ALD), in growth on one face of the film itself, so it says nothing of nucleation on another material. Its values are calculated, and use a measurement only where they say so. The precursor and the process may never have been tried, and volatility wasn't calculated. * marks an adsorbed species, (g) a gas and (s) a solid. Formulas show which atoms are joined, and no multiple bonds.", "caveat": "In rev-vdW-DF2's tests of this slab with Cl, CO and an adatom, a finer k-mesh than the energies' moved an energy of adsorption by up to 0.02 eV (2.5%), a wider cell (where the site was the same) by 0.009 eV (1.1%), and more held layers by 0.01 eV (1.2%), where the percentages are of those energies' mean size.", "series": ["Thermal ALD on NiSi₂(111) with Si2Cl6 and then H2, in which the metal's precursor changes", "Thermal ALD on NiSi₂(111) from Ni(CH2CHCH2)2, in which the co-reactant changes", "Thermal ALD from Ni(CH2CHCH2)2 and Si2Cl6 and then H2, in which the film or its face changes"], "conditions": "Ni(CH2CHCH2)2 at 10 Pa for 2 s, then Si2Cl6 at 100 Pa for 10 s, then H2 at 100 Pa for 10 s, each followed by 5 s in vacuum.", "method": {"slab": "The slab was cut from the crystal at rev-vdW-DF2's lattice (a = 5.437 Å), and is 10.9 Å thick, with its lowest 50% of atoms held and Si outermost. In rev-vdW-DF2 it had the lowest surface energy of 18 endings of 9 low-index faces that aren't polar, each in its smallest cell, at chemical potentials midway between those of the film's equilibria with its two neighbouring solids.", "dft": "Plane-wave PAW DFT in our DFT code. Each adsorbed fragment and each step was calculated alone on a slab about 11 to 14 Å wide. Learned potentials proposed poses and paths, and rev-vdW-DF2 gave the structures and the adsorbates' harmonic vibrations. r²SCAN+rVV10, optB88-vdW and RPBE are single points on those. optB88-vdW is close kin to rev-vdW-DF2, so their agreement shows little. RPBE has no dispersion, and can leave a molecule unbound on those structures, which acts as a false barrier to its landing, so its kinetics means little for bulky precursors.", "network": "The steps were listed by rule: the loss of each ligand, the scissions of small fragments, chosen transfers of H and of ligands, and the ways to volatile products. A step outside that list may be faster. A metal complex or silane that any of our cycles doses is taken only in the pose in which it lands, even where a step makes it on the face. Some have a form that is lower by 0.2 to about 2 eV, so such a step can be far too slow. A larger ligand breaks down only by the one or two routes that a rough search with the learned potential PET-MAD found easiest, and takes H in one order. That choice matters: for one Ru precursor, adding other cycles' carbon fragments cut the growth 7 to 600 times, and the precursor's own deposition thousands of times.", "rates": "Harmonic transition-state theory, on the adsorbates' own modes less a saddle's lowest, with those under 50 cm⁻¹ raised to that, and ideal gases with their full entropy. There's no tunnelling, and equivalent paths count once. Diffusion and a molecule's landing in its adsorbed state are assumed to have no barrier. An atom joins or leaves a solid, with no barrier, as a bare adatom. On a flat face a lone one usually lies well above the solid, so the last ligand may leave more easily at a real step or island. A metal atom can also do so with one of the face's O, as at a kink, and in a further run with one halogen. Either can give etching, which may or may not be real. Where DFT's layers of a compound film's own elements, or of Al or Zn, gather into islands, atoms also pass straight between those and the solids, which can speed etching as well as growth, though a step's values are a lone adatom's. Other atoms first have to leave theirs.", "simulation": "Our own mean-field rate equations, with 15 sites a nm² and nothing fitted to measurements, ran from the clean face for up to 100 cycles. Residues can go on building up for thousands, so even a growth that isn't marked as still changing may later fall, or stop. By-products never return, one with a metal, Si or B but no C or H leaves no faster than its vapour pressure in that functional allows (where it isn't also a reactant, and the calculated solids and 100 Pa of O2 can make it up; RPBE's is often many powers of ten above the others', and can give false etching), and the face keeps its structure. In a cycle, residues stay on top and block the face, and a solid that their chemical potentials favour is only noted. The precursor was also run by itself, on the steps that all its cycles on this face share, and once more with its metal's carbides, nitrides, oxides and phosphides free to grow and one atomic layer of the film within reach. Any carbon of its own can also become graphite, with no barrier, in a third such run, and in no other. In those three its own O, and its N except on a nitride, are crowded as its other fragments are. No other solid has a surface of its own, so the model can miss the growth of an oxide that ends a real window. The cycles ended sooner only where they repeated exactly, or were very slow to integrate. Any others are marked as still changing if their deposit varied by over 5% plus 0.005 atoms a nm² in the last 30, unless they swing. A swing's mean can depend on the time steps. The metal and each calculated compound of the film's two elements can grow, with no barrier to nucleation or to mixing, though a bare metal atom reaches a compound only through its pure solid, and one atomic layer of the earlier film can react in each cycle, or in the whole of a reactant's run by itself. Many windows rest on that depth. Si or B that nothing takes up stays adsorbed, so its dose limits itself by assumption. Bare foreign adatoms that are under 1e-20 a site name no solid, unless the face also holds islands of them, or bare carbon chains.", "crowding": "A fragment's binding weakens as in DFT's layers of it, or of one with the same two or more atoms other than H, and steeply beyond the densest, which a small cell can make too sharp for a large ligand. Any other, and NH3, is raised by the layer's spreading pressure times its van der Waals footprint, and if it's volatile by at most its binding. Any attraction in DFT's layers is left out, unless single atoms gather into islands. A gas with a calculated vapour pressure counts as volatile above 1e-4 Pa, a sharp switch that can itself start or stop the growth. Only this cycle's own layers lend their curves, so another cycle on this face may crowd the same fragment differently. A molecule that may lie on top of the layer takes almost no room, so one that evaporates slowly can pile up past a layer. A metal complex's saddle is raised as its reactants are, and any other by the mean of its two sides. There are no hydrogen bonds between unlike species, so NH3 and H2O are hindered too much. In 5678 of our rev-vdW-DF2 calculations of a fragment or a saddle in a layer of another, made after this rule was chosen, the mean rise was 0.52 eV, and 0.80 eV by this rule, whose mean error was 0.50 eV (77% of the rises' mean size). 40% of those layers were of O, CO, Cl or F, and 75% on pure metals. A full layer can jam, since a step's products need their whole size in it, which can give a false lack of growth. Growth can be very sensitive to those sizes: making one residue 7% smaller cut one cycle's a hundredfold, and giving fragments that differ only in H their own sizes, in place of one, moved some onsets by over 200 K, in several functionals alike. The model also assumes that H crowds only H, that bare metal atoms crowd only each other, that a co-reactant's own O, N, halogen, Si, B, Al or Zn species crowd only each other (but for O beside a halide or oxide precursor), and that all the rest crowd each other. In DFT's layers those groups do crowd each other. The assumption stands in for a real layer's defects and for reactions on top of it, so the groups' amounts can add up to more than a real face holds. One further run has a single group. Where a layer was calculated in two cells, and its lone fragment binds more strongly in the wider one than in the narrower, that gain is left out, as is any smaller repulsion."}, "checks_against_measurements": ["This model missed our pass mark against published processes (70% of each outcome right, and temperatures within 50 K, better than guessing their median and 75% in order). So did an earlier version, whose cases guided its changes. It ran at its own doses, on flat faces, and is fitted to no case, but wasn't built blind to any. Growth counted, self-limited or not, at any temperature that the paper tried, unless one foreign solid stayed favoured. The figures are rev-vdW-DF2's. Its new cases are too few for a pass. Of 6 processes that grew the metal, it grew it in 3, but all of those are just old cases with one more dose. In 6 that grew an oxide or a nitride, it grew no metal, but nothing else either. For 7 precursors, its temperatures of decomposition were a mean 219 K from the published ones (42% of the absolute temperature; +162 K with its sign), or 120 K (23%; +40 K) if their carbon can become graphite, against 85 K for guessing their median. Many of the published ones are only upper bounds, and one is disputed. On the old cases, which are no test of the changes, it grew the metal in 19 of the 24 that did (RPBE in 4, and rev-vdW-DF2 in 2 if every adsorbate crowds every other), and wrongly in 3 of the 11 that didn't. It was off by 78 K (16%; +58 K) in 18 lowest reported temperatures of growth, against 47 K for guessing, and by 267 K (50%; +255 K) in 8 of decomposition, or 126 K (24%; +37 K) with graphite, against 86 K. Temperatures outside 50 to 650 °C count as those ends, and without graphite 9 of the 15 precursors didn't decompose below 650 °C. Most of the processes that grew the metal burn the ligands of Ru, Rh or Ir, and none confirms the model's growth from a chloride, or of a silicide or an aluminide.", "Against the tabulated enthalpies of 26 whole reactions of 12 precursors (halides, carbonyls and RuO₄), for each molecule of precursor, the mean absolute error was 1.57 eV (47% of the mean size) in rev-vdW-DF2, 1.59 (47%) in r²SCAN+rVV10, 1.94 (57%) in optB88-vdW and 1.76 (52%) in RPBE. Every one was too far uphill in every method, so the methods' spread doesn't show this error. VASP repeated three of them in all but RPBE, and was a further 0.05 to 0.36 eV uphill (2% to 13% of the error). In rev-vdW-DF2, 93 differences between them of over 0.3 eV (5.1 on average) were 15% off, and 95% had the right sign. So rev-vdW-DF2 missed our pass mark (0.5 eV and 15%). For 3 that burn two precursors' ligands, the mean absolute error was 5.53 eV (8.9% of the mean size) in rev-vdW-DF2, 4.46 (7.1%) in r²SCAN+rVV10, 5.67 (9.1%) in optB88-vdW and 4.88 (7.8%) in RPBE. So rev-vdW-DF2 missed our pass mark (the same).", "Against 15 barriers of small molecules on Ru, Rh, Ir and NiAl, derived from measurements (three are those of functionals that match molecular beams, one of them RPBE), the mean absolute error was 0.41 eV (46% of the mean size) in rev-vdW-DF2, 0.50 (55%) in r²SCAN+rVV10, 0.35 (39%) in optB88-vdW and 0.16 (18%) in RPBE. On average rev-vdW-DF2 put the 7 from the gas 0.56 eV (77%) too low, the 5 splittings on the surface 0.29 eV (31%) too low and the 3 recombinations 0.28 eV (22%) too high. In rev-vdW-DF2, 29 differences between them of over 0.2 eV (0.87 on average) were 58% off, and 86% had the right sign. So rev-vdW-DF2 missed our pass mark (0.2 eV and 25%, with differences under 50% off and 85% right in sign). RPBE met it. Trends between faces are barely tested. No measured case had a halogen, a precursor or a large ligand, or was on Mo or a silicide.", "Against 9 binding energies of H, O and small molecules on Ru, Rh and Ir, derived from measurements, the mean absolute error was 0.33 eV (29% of the mean size) in rev-vdW-DF2, 0.49 (43%) in r²SCAN+rVV10, 0.33 (29%) in optB88-vdW and 0.29 (25%) in RPBE. In rev-vdW-DF2, all of them were too strong. RPBE's error is mostly that of NH₃ and two alkanes, which it binds too weakly or not at all. In rev-vdW-DF2, 7 differences between them of over 0.2 eV (0.61 on average) were 25% off, and 100% had the right sign. So rev-vdW-DF2 missed our pass mark (0.2 eV and 25%, with differences under 50% off and 85% right in sign). Trends between faces are barely tested. No measured case had a halogen, a precursor or a large ligand, or was on Mo or a compound."], "this_network": {"fragments": 61, "steps": {"with a saddle": 85, "with no saddle on their lowest proposed path": 3, "with an estimated top": 1, "dropped, since a fragment of theirs falls apart by itself": 1}, "layers": 13}, "how_steps_are_given": "Each functional's list is the reaction energy and the barrier (electronic, in eV), and log10 of the rate constant per second at 200, 300 and 400 °C. All are for the bare face, and count from reactants that lie apart, so crowding changes them. A rate is the constant times each reactant's coverage, and a landing's is for one site at its dose's pressure. The bonds and the prefactor are rev-vdW-DF2's, and the prefactor goes with the electronic barrier at 300 °C. The lists of fastest steps rank only scissions, chosen transfers and desorption, and not additions or most other reverse steps, which may be faster.", "cycle": {"simulation": "rev-vdW-DF2's at 225 °C", "outcome": "unlimited growth, off the film's composition, with solid C favoured", "its last cycle's balance for each Ni atom, to two figures, without traces but with side reactions, which an endless supply of gas can make huge": "Ni(CH2CHCH2)2(g) + 0.36 H2(g) → 0.97 Ni(s) + 1.4 CH3CHCH2(g) + 0.67 CH2CCH2(g)", "route": "One closed route along that cycle's net flows, for one unit of Ni. Others run beside it, so its net reaction needn't be the balance. On balance this route takes up no Si2Cl6.", "net": {"reaction": "Ni(CH2CHCH2)2(g) + H2(g) → Ni(s) + 2 CH3CHCH2(g)", "electronic energy, and free energy at 200, 300 and 400 °C with each gas at 1 bar, in eV": {"rev-vdW-DF2": [-1.65, -1.72, -1.77, -1.82], "r²SCAN+rVV10": [-1.73, -1.8, -1.85, -1.9], "optB88-vdW": [-1.66, -1.73, -1.79, -1.83], "RPBE": [-1.68, -1.75, -1.8, -1.85]}, "agreement": "The functionals agree on the sign at 300 °C, where they differ by up to 0.08 eV, or 4% of its mean size.", "by_other_methods": {"about": "Enthalpy at 298 K, partly from measurement. The gases and the solid's free atoms are in each method, in Gaussians, with rev-vdW-DF2's vibrations. The atoms condense by their elements' measured enthalpies of sublimation (CRC Handbook, 2000), and a compound forms from its elements in rev-vdW-DF2. It has no spin–orbit coupling, whose lowering of a heavy atom would put deposition further downhill. No rate or simulation uses it. Against the tabulated enthalpies of 12 reductions of gaseous halides and oxides by H₂, the mean absolute error was 0.46 eV (20% of the mean size) in ωB97M-V, 0.55 (23%) in ωB97M(2) and 0.35 (15%) in CCSD(T). So ωB97M-V missed our pass mark (0.5 eV and 15%). On the 26 reactions by which the slabs' methods were checked, the mean absolute error was 0.72 eV (21% of the mean size) in ωB97M-V, 0.85 (25%) in ωB97M(2) and 0.32 (9.4%) in CCSD(T). On the 3 that burn ligands, the mean absolute error was 1.68 eV (2.7% of the mean size) in ωB97M-V, 1.68 (2.7%) in ωB97M(2) and 0.32 (2.1%) in CCSD(T) (on the 1 that gave a value). No scored case had Rh or Ir. The double hybrid ωB97M(2) can break down on Ni and Co complexes: it gives 4.0 eV for Ni(CO)4 → Ni + 4 CO, over twice CCSD(T)'s 1.9. No scored case had Co.", "enthalpy_at_25_°C_eV": {"CCSD(T)": -1.4, "ωB97M-V": -2.3, "ωB97M(2)": -0.5}}}, "doses": [{"dose": "Ni(CH2CHCH2)2", "sum": "Ni(s) + Ni(CH2CHCH2)2(g) → 2 Ni(CH2CHCH2)*", "steps": [{"step": "Ni(CH2CHCH2)2(g) → Ni(CH2CHCH2)2*", "rev-vdW-DF2": [-2.9, 0.0, 3.8, 3.8, 3.8], "r²SCAN+rVV10": [-3.17, 0.0, 3.8, 3.8, 3.8], "optB88-vdW": [-2.99, 0.0, 3.8, 3.8, 3.8], "RPBE": [-1.52, 0.0, 3.8, 3.8, 3.8]}, {"step": "Ni(CH2CHCH2)2* → Ni(CH2CHCH2)* + CH2CHCH2*", "rev-vdW-DF2": [-0.58, 0.17, 11.3, 11.7, 11.9], "r²SCAN+rVV10": [-0.65, 0.15, 11.5, 11.8, 12.1], "optB88-vdW": [-0.49, 0.15, 11.5, 11.8, 12.0], "RPBE": [-0.61, 0.08, 12.3, 12.5, 12.6], "bonds_at_the_saddle": "Ni–C 2.82 Å", "log10_prefactor": 13.1}, {"step": "Ni(s) → Ni*", "reaction_energy_eV": {"rev-vdW-DF2": -0.28, "r²SCAN+rVV10": -0.28, "optB88-vdW": -0.23, "RPBE": -0.4}}, {"step": "Ni* + CH2CHCH2* → Ni(CH2CHCH2)*", "rev-vdW-DF2": [-0.27, 0.6, 7.1, 8.3, 9.1], "r²SCAN+rVV10": [-0.3, 0.67, 6.4, 7.7, 8.6], "optB88-vdW": [-0.24, 0.58, 7.4, 8.5, 9.3], "RPBE": [-0.3, 0.52, 8.0, 9.0, 9.7], "bonds_at_the_saddle": "Ni–C 2.02 Å", "log10_prefactor": 13.6}]}, {"dose": "H2", "sum": "2 Ni(CH2CHCH2)* + H2(g) → 2 Ni(s) + 2 CH3CHCH2(g)", "steps": [{"step": "Ni(CH2CHCH2)* → Ni* + CH2CHCH2*", "times": "2", "rev-vdW-DF2": [0.27, 0.88, 3.4, 5.0, 6.1], "r²SCAN+rVV10": [0.3, 0.98, 2.3, 4.1, 5.4], "optB88-vdW": [0.24, 0.82, 4.0, 5.5, 6.5], "RPBE": [0.3, 0.82, 4.0, 5.5, 6.5], "bonds_at_the_saddle": "Ni–C 2.02 Å", "log10_prefactor": 12.7}, {"step": "H2(g) → H2*", "rev-vdW-DF2": [-0.05, 0.0, 5.8, 5.7, 5.7], "r²SCAN+rVV10": [-0.04, 0.0, 5.8, 5.7, 5.7], "optB88-vdW": [-0.06, 0.0, 5.8, 5.7, 5.7], "RPBE": [0.02, 0.02, 5.8, 5.7, 5.7]}, {"step": "H2* → 2 H*", "rev-vdW-DF2": [-0.52, 0.8, 1.8, 3.0, 3.9], "r²SCAN+rVV10": [-0.79, 0.79, 1.9, 3.2, 4.0], "optB88-vdW": [-0.54, 0.83, 1.5, 2.8, 3.7], "RPBE": [-0.45, 0.91, 0.6, 2.1, 3.1], "bonds_at_the_saddle": "H–H 1.08 Å", "log10_prefactor": 10.1}, {"step": "CH2CHCH2* + H* → CH3CHCH2*", "times": "2", "rev-vdW-DF2": [-0.15, 0.72, 6.9, 8.2, 9.1], "r²SCAN+rVV10": [-0.06, 0.79, 6.1, 7.6, 8.6], "optB88-vdW": [-0.13, 0.76, 6.4, 7.8, 8.8], "RPBE": [-0.24, 0.59, 8.2, 9.3, 10.0], "bonds_at_the_saddle": "C–H 1.38 Å", "log10_prefactor": 14.5}, {"step": "CH3CHCH2* → CH3CHCH2(g)", "times": "2", "rev-vdW-DF2": [1.07, 1.07, 7.2, 9.0, 10.3], "r²SCAN+rVV10": [1.23, 1.23, 5.4, 7.6, 9.1], "optB88-vdW": [1.1, 1.1, 6.8, 8.7, 10.1], "RPBE": [0.33, 0.33, 13.0, 13.1, 13.1], "log10_prefactor": 18.4}, {"step": "Ni* → Ni(s)", "times": "2", "reaction_energy_eV": {"rev-vdW-DF2": 0.28, "r²SCAN+rVV10": 0.28, "optB88-vdW": 0.23, "RPBE": 0.4}}]}]}, "competing_reactions": {"fastest_steps_of_each_reactant_and_ligand": {"Ni(CH2CHCH2)2*": [{"step": "Ni(CH2CHCH2)2* → Ni(CH2CHCH2)* + CH2CHCH2*", "values": "as above"}, {"step": "Ni(CH2CHCH2)2* + H* → Ni(CH2CHCH2)* + CH3CHCH2*", "note": "Its top is the highest of several saddles.", "rev-vdW-DF2": [-0.73, 0.65, 6.2, 7.5, 8.5], "r²SCAN+rVV10": [-0.71, 0.81, 4.5, 6.2, 7.3], "optB88-vdW": [-0.62, 0.68, 5.9, 7.3, 8.3], "RPBE": [-0.85, 0.54, 7.4, 8.5, 9.3], "bonds_at_the_saddle": "Ni–C 2.75 Å, C–H 1.10 Å", "log10_prefactor": 13.3}, {"step": "Ni(CH2CHCH2)2* → Ni(CH2CHCH2)(CH2CHCH)* + H*", "rev-vdW-DF2": [0.16, 1.34, 0.5, 2.6, 4.2], "r²SCAN+rVV10": [-0.01, 1.38, 0.0, 2.3, 3.9], "optB88-vdW": [0.17, 1.38, 0.1, 2.3, 3.9], "RPBE": [0.18, 1.41, -0.3, 2.0, 3.7], "bonds_at_the_saddle": "C–H 1.62 Å", "log10_prefactor": 14.5}, {"step": "Ni(CH2CHCH2)2* → Ni(CH2CHCH2)2(g)", "rev-vdW-DF2": [2.9, 2.9, -12.0, -6.8, -3.1], "r²SCAN+rVV10": [3.17, 3.17, -14.9, -9.2, -5.2], "optB88-vdW": [2.99, 2.99, -12.9, -7.6, -3.8], "RPBE": [1.52, 1.52, 2.7, 5.3, 7.2], "log10_prefactor": 18.7}], "Si2Cl6*": [{"step": "Si2Cl6* → Si2Cl6(g)", "rev-vdW-DF2": [0.49, 0.49, 12.4, 13.1, 13.1], "r²SCAN+rVV10": [0.51, 0.51, 12.2, 13.0, 13.1], "optB88-vdW": [0.65, 0.65, 10.7, 11.7, 12.4], "RPBE": [-0.38, 0.0, 13.0, 13.1, 13.1], "log10_prefactor": 17.4}, {"step": "Si2Cl6* → SiCl2SiCl3* + Cl*", "rev-vdW-DF2": [-1.06, 5.7, 6.9, 7.7], "r²SCAN+rVV10": [-1.15, 0.8, 3.9, 5.4, 6.4], "optB88-vdW": [-1.06, 0.64, 5.6, 6.8, 7.6], "RPBE": [-0.78, 1.09, 0.8, 2.8, 4.2], "bonds_at_the_saddle": "Si–Cl 2.16 Å", "log10_prefactor": 12.4}, {"step": "Si2Cl6* → 2 SiCl3*", "note": "Its top isn't a converged saddle, but is held where a learned potential's was.", "rev-vdW-DF2": [-1.41, 2.0, 3.9, 5.2], "r²SCAN+rVV10": [-1.57, 1.26, -0.4, 1.9, 3.5], "optB88-vdW": [-1.39, 1.04, 1.9, 3.8, 5.1], "RPBE": [-0.98, 1.57, -3.8, -0.9, 1.2], "log10_prefactor": 12.9}], "H2*": [{"step": "H2* → H2(g)", "rev-vdW-DF2": [0.05, 0.05, 11.3, 11.2, 11.1], "r²SCAN+rVV10": [0.04, 0.04, 11.4, 11.3, 11.2], "optB88-vdW": [0.06, 0.06, 11.1, 11.1, 11.0], "RPBE": [-0.02, 0.0, 12.0, 11.8, 11.6], "log10_prefactor": 11.6}, {"step": "H2* → 2 H*", "values": "as above"}], "CH2CHCH2*": [{"step": "CH2CHCH2* → CH2CCH2* + H*", "rev-vdW-DF2": [0.18, 1.29, 1.3, 3.5, 5.0], "r²SCAN+rVV10": [0.05, 1.21, 2.2, 4.2, 5.6], "optB88-vdW": [0.23, 1.4, 0.1, 2.5, 4.2], "RPBE": [0.29, 1.42, 0.0, 2.4, 4.1], "bonds_at_the_saddle": "C–H 1.73 Å", "log10_prefactor": 14.8}, {"step": "CH2CHCH2* → CH2CHCH* + H*", "rev-vdW-DF2": [0.25, 1.54, -0.6, 2.0, 3.8], "r²SCAN+rVV10": [0.1, 1.57, -0.9, 1.8, 3.6], "optB88-vdW": [0.21, 1.61, -1.3, 1.4, 3.4], "RPBE": [0.17, 1.52, -0.4, 2.2, 4.0], "bonds_at_the_saddle": "C–H 1.41 Å", "log10_prefactor": 15.5}, {"step": "CH2CHCH2* → CH2CH* + CH2*", "rev-vdW-DF2": [0.81, 1.84, -5.0, -1.7, 0.7], "r²SCAN+rVV10": [0.8, 1.83, -4.9, -1.6, 0.8], "optB88-vdW": [0.77, 1.86, -5.1, -1.8, 0.6], "RPBE": [0.71, 1.95, -6.0, -2.5, 0.0], "bonds_at_the_saddle": "C–C 2.54 Å", "log10_prefactor": 14.6}]}, "the_precursor_alone": {"about": "One dose and purge of the precursor on the clean face at 400 °C, in rev-vdW-DF2's simulation.", "gases_given_off_less_taken_up_per_nm2": {"CH2CCH2(g)": 820, "Ni(CH2CHCH2)2(g)": -820, "CH3CHCH2(g)": 820, "H2(g)": 0.18, "C2H2(g)": 0.05, "CH3(g)": 0.023, "C2H4(g)": 0.011}, "left_on_each_nm2": {"Ni*": 16}, "one_of_its_routes": "Ni(CH2CHCH2)2(g) → Ni(s) + CH3CHCH2(g) + CH2CCH2(g)", "steps": [{"step": "Ni(CH2CHCH2)2(g) → Ni(CH2CHCH2)2*", "values": "as above"}, {"step": "Ni(CH2CHCH2)2* → Ni(CH2CHCH2)* + CH2CHCH2*", "values": "as above"}, {"step": "Ni(CH2CHCH2)* → Ni(CH2CCH2)* + H*", "rev-vdW-DF2": [0.79, 1.73, -3.0, -0.1, 2.0], "r²SCAN+rVV10": [0.78, 1.83, -4.1, -1.0, 1.3], "optB88-vdW": [0.77, 1.74, -3.1, -0.1, 2.0], "RPBE": [0.88, 1.71, -2.7, 0.2, 2.2], "bonds_at_the_saddle": "C–H 2.04 Å", "log10_prefactor": 15.2}, {"step": "Ni(CH2CCH2)* → Ni* + CH2CCH2*", "rev-vdW-DF2": [-0.34, 0.27, 9.9, 10.4, 10.8], "r²SCAN+rVV10": [-0.42, 0.31, 9.5, 10.1, 10.5], "optB88-vdW": [-0.3, 0.21, 10.6, 11.0, 11.3], "RPBE": [-0.29, 0.14, 11.4, 11.6, 11.8], "bonds_at_the_saddle": "Ni–C 2.88 Å", "log10_prefactor": 12.8}, {"step": "CH2CHCH2* + H* → CH3CHCH2*", "values": "as above"}, {"step": "CH3CHCH2* → CH3CHCH2(g)", "values": "as above"}, {"step": "CH2CCH2* → CH2CCH2(g)", "rev-vdW-DF2": [2.04, 2.04, -2.7, 0.9, 3.5], "r²SCAN+rVV10": [2.32, 2.32, -5.7, -1.5, 1.4], "optB88-vdW": [1.99, 1.99, -2.1, 1.4, 3.9], "RPBE": [1.17, 1.17, 6.5, 8.6, 10.0], "log10_prefactor": 18.9}, {"step": "Ni* → Ni(s)", "values": "as above"}]}, "by_thermodynamics": {"about": "Each reactant's most favourable overall reaction by itself or with the film, whatever its rate, among the calculated solids and this network's gases, by rev-vdW-DF2's free energy at 300 °C.", "Ni(CH2CHCH2)2": {"reaction": "7 NiSi2(s) + Ni(CH2CHCH2)2(g) → 8 NiSi(s) + 6 SiC(s) + 5 H2(g)", "electronic energy, and free energy at 200, 300 and 400 °C with each gas at 1 bar, in eV": {"rev-vdW-DF2": [-5.51, -8.08, -8.41, -8.75], "r²SCAN+rVV10": [-5.16, -7.73, -8.06, -8.4], "optB88-vdW": [-6.1, -8.66, -8.99, -9.33], "RPBE": [-2.98, -5.55, -5.88, -6.22]}, "agreement": "The functionals agree on the sign at 300 °C, where they differ by up to 3.11 eV, or 40% of its mean size."}, "Si2Cl6": {"reaction": "Si2Cl6(g) → 1/2 Si(s) + 3/2 SiCl4(g)", "electronic energy, and free energy at 200, 300 and 400 °C with each gas at 1 bar, in eV": {"rev-vdW-DF2": [-0.11, -0.37, -0.41, -0.46], "r²SCAN+rVV10": [-0.16, -0.42, -0.46, -0.51], "optB88-vdW": [-0.07, -0.33, -0.38, -0.42], "RPBE": [-0.11, -0.38, -0.42, -0.47]}, "agreement": "The functionals agree on the sign at 300 °C, where they differ by up to 0.08 eV, or 19% of its mean size."}, "H2": "none"}, "decomposition_in_the_gas": {"method": "Single points in Gaussian bases in our DFT code, on PBE0-D3(BJ) structures, for the single steps that a search with the learned potential OrbMol-v2 found likeliest. Saddles have transition-state theory's rates, and bonds that break without one a ceiling, from rejoining at every collision. The rates are for 10 Pa of the vapour in 100 Pa of N2, and are forward ones alone, so less is lost where the products rejoin. Surfaces, chains and routes of several steps aren't counted, and can be far faster. Against 5 measured rates of silanes' and aluminium alkyls' eliminations at high pressure, the rates were off by a mean factor of 18.1 in ωB97M-V, 19.8 in PBE0-D3(BJ) and 86.0 in r²SCAN-D4. As free-energy barriers, in ωB97M-V, 8 differences between them of over 0.2 eV (0.68 on average) were 29% off, and 100% had the right sign. So ωB97M-V missed our pass mark (tenfold, with differences under 50% off and 85% right in sign). No transition metal's rate was checked, nor the slowing at low pressure. These rates aren't in the simulation.", "Ni(CH2CHCH2)2": {"fastest_at_400_°C": "Ni(CH2CHCH2)2 → Ni + CH2CHCH2CH2CHCH2", "doubts": ["Some of these results are doubtful; see the notes after them."], "log10 of a ceiling on the calculated channels' forward rate per second at 200, 300 and 400 °C": {"ωB97M-V": [-9.1, -4.5, -1.2], "PBE0-D3(BJ)": [-11.0, -6.0, -2.5], "r²SCAN-D4": [-18.6, -11.8, -7.0], "ωB97M(2)": [-25.7, -17.7, -12.1], "CCSD(T)": [-18.4, -12.1, -7.7]}, "notes_on_the_results": {"doubts": ["The fastest channel, Ni(CH2CHCH2)2 → Ni + CH2CHCH2CH2CHCH2, needs a change of spin, so its real rate may be lower by many powers of ten.", "ωB97M-V's energy of Ni(CH2CHCH2)2 → Ni + CH2CHCH2CH2CHCH2 is 84 kJ/mol below CCSD(T)'s 334 (both electronic), so the main value is unsure.", "The energy of Ni(CH2CHCH2)2 → Ni + CH2CHCH2CH2CHCH2 by ωB97M(2) lies 66 kJ/mol outside the other functionals' 250 to 357 (all electronic). Either side may be wrong."]}}, "Si2Cl6": {"fastest_at_400_°C": "Si2Cl6 → SiCl4 + SiCl2", "log10 of the calculated channels' forward rate per second at 200, 300 and 400 °C": {"ωB97M-V": [-7.2, -3.5, -1.0], "PBE0-D3(BJ)": [-7.7, -3.9, -1.3], "r²SCAN-D4": [-7.7, -4.0, -1.3], "ωB97M(2)": [-8.3, -4.4, -1.7], "CCSD(T)": [-8.8, -4.8, -2.1]}}, "H2": {"fastest_at_400_°C": "H2 → 2 H", "log10 of a ceiling on the calculated channels' forward rate per second at 200, 300 and 400 °C": {"ωB97M-V": [-39.8, -31.6, -25.8], "PBE0-D3(BJ)": [-38.0, -30.1, -24.5], "r²SCAN-D4": [-39.4, -31.3, -25.6], "ωB97M(2)": [-39.8, -31.6, -25.8], "CCSD(T)": [-40.2, -31.9, -26.1]}}}}, "simulated_growth": {"about": "Simulated every 25 °C. Growth is the metal's atoms a nm² in the last cycle, and counts from 0.15. It's unlimited, as in chemical vapour deposition, if it's over 30 or if a dose of the precursor by itself still deposits over a quarter as much after 200 to 1,900 s of it, on the shared steps, which lack any traps or routes that this cycle's add. That deposit may then still be changing, by tenfold or more. What one reactant deposits otherwise is named at about that share, and etching is a net loss of the metal. Such rates assume an endless supply of gas. Self-limited growth needn't be saturated, since the cycle may clear the residues that stop a reactant by itself. A window is where growth is self-limited, the metal's share of the deposit is within 9 at.% of the film's, the precursor doesn't go on depositing with its residues, and no foreign solid is named. One is named only if it's favoured at the end of every dose (in unlimited growth, of the precursor's), among the elements and the incomplete set of compounds, nearly all binary, that were calculated. The face also has to hold over one atom a nm² of each of its foreign elements, even if only in whole ligands, so a solid may be favoured within a window too. Of several, the one that gains most for each of its atoms is named, though another may be more stable. All four functionals put every checked deposition from a halide, a carbonyl or RuO4 too far uphill, by about half of its enthalpy's mean size, so a lack of growth, or etching, may be false even where they agree.", "doubt": "Any metal from the precursor by itself grows at this compound face's rates, though it would soon cover the face, so such growth may be false. The precursor's carbon has no sink in the model's main runs, so any that stays shuts the face, and limits the growth by assumption. A lack of deposition by the precursor alone, or a window's upper end, is therefore no sign that it's stable. In the other limit, if its carbon can also become graphite with no barrier, which may be too easy, the precursor alone first goes on depositing at 250 °C in rev-vdW-DF2. Only bare C atoms and chains become graphite, so any other fragments can jam the face, and delay that by over 100 K. Growth counts as self-limited at 300 °C in optB88-vdW, though it's unlimited at a lower temperature. Only thresholds tell the two apart, so it may still rise in step with the dose. At 225 °C in RPBE, where no growth is given, Ni starts to deposit within 200 more cycles, though perhaps not as the pure film. A functional was run so long at one temperature at most, so growth may start late at others too. Near or below the simulated amounts of Ni* and CH2CHCH2*, DFT's layers rebuild the face or react, so their saturation is unsure, and a real face may go on reacting.", "rev-vdW-DF2": {"outcomes": {"50 to 125 °C": "no growth of NiSi2", "150 to 200 °C": "no growth of NiSi2, with solid C favoured", "225 to 650 °C": "unlimited growth, off the film's composition, with solid C favoured"}, "°C": [100, 150, 200, 250, 300, 350, 400], "Ni in a cycle": [0.043, 0, 0.032, 0.85, 8.5, 89, 800], "Si in a cycle": [0.022, 0, 0, 0, 0.01, 0.062, 0.26], "Ni from the precursor alone, with no sink for its carbon": [0.013, 0.018, 0.018, 0.42, 8.0, 89, 800], "Ni from the precursor alone, if its residues can form solids, and its carbon graphite, with no barrier": [0.013, 0.018, 0.018, 0.42, 8.0, 89, 800], "still_changing_in_the_last_cycle": "75 to 100 and 200 °C", "earlier_cycles_that_did_grow_where_the_last_doesn't,_if_ten_or_more": {"100 °C": 13}, "C left in broken ligands by its first dose": [9.4, 0.98, 3.1, 1.8, 0.13, 0, 0], "at_200_°C_where_the_cycles_give_no_growth": {"left_on_each_nm2": {"Ni*": 16, "Ni(CH2CHCH2)*": 3.6, "NiCl*": 2.9, "Cl*": 0.67}, "most_limiting_step": "H2* → 2 H*, in the dose and purge of H2. Its barrier on the bare face is 0.80 eV. Made ten times faster both ways, it raises the growth a few cycles later from 0.035 to 0.13, the most of 8 tried that pile up no residue. Over the last 20 of 200 more cycles the mean growth is 0.13 with that haste, and 0.045 without."}}, "r²SCAN+rVV10": {"outcomes": {"50 to 200 °C": "no growth of NiSi2", "225 °C": "unlimited growth, off the film's composition", "250 to 650 °C": "unlimited growth, off the film's composition, with solid C favoured"}, "°C": [100, 150, 200, 250, 300, 350, 400], "Ni in a cycle": [0, 0.024, 0.07, 0.64, 6.0, 42, 250], "Si in a cycle": [0, 0.01, 0, 0, 0, 0.0074, 0.037], "Ni from the precursor alone, with no sink for its carbon": [0, 0.006, 0.017, 0.49, 5.0, 40, 250], "Ni from the precursor alone, if its residues can form solids, and its carbon graphite, with no barrier": [0, 0.006, 0.017, 0.49, 5.0, 40, 250], "still_changing_in_the_last_cycle": "150 to 175 °C", "earlier_cycles_that_did_grow_where_the_last_doesn't,_if_ten_or_more": {"50 °C": 18, "75 °C": 19, "200 °C": 13}, "C left in broken ligands by its first dose": [11, 9.3, 7.3, 0.61, 0.51, 0.8, 0.36], "at_200_°C_where_the_cycles_give_no_growth": {"left_on_each_nm2": {"Ni*": 16, "Ni(CH2CHCH2)*": 3.6, "NiCl*": 1.1, "Cl*": 0.7}, "most_limiting_step": "CH2CHCH2* → CH2CCH2* + H*, in the dose and purge of Ni(CH2CHCH2)2. Its barrier on the bare face is 1.21 eV. Made ten times faster both ways, it raises the growth a few cycles later from 0.07 to 0.36, the most of 6 tried that pile up no residue. Over the last 20 of 200 more cycles the mean growth is 0.35 with that haste, and 0.071 without."}}, "optB88-vdW": {"outcomes": {"50 to 125 °C": "no growth of NiSi2", "150 to 200 °C": "no growth of NiSi2, with solid C favoured", "225 °C": "self-limited growth, off the film's composition, with solid C favoured", "250 to 275 °C": "unlimited growth, off the film's composition, with solid C favoured", "300 °C": "self-limited growth, off the film's composition", "325 to 650 °C": "unlimited growth, off the film's composition, with solid C favoured"}, "°C": [100, 150, 200, 250, 300, 350, 400], "Ni in a cycle": [0, 0, 0.056, 1.5, 8.3, 78, 420], "Si in a cycle": [0, 0, 0, 0, 0.013, 0.086, 0.4], "Ni from the precursor alone, with no sink for its carbon": [0.021, 0.019, 0.015, 0.3, 73, 410], "Ni from the precursor alone, if its residues can form solids, and its carbon graphite, with no barrier": [0.021, 0.019, 0.015, 0.3, 74, 420], "still_changing_in_the_last_cycle": "125 and 175 to 200 °C", "earlier_cycles_that_did_grow_where_the_last_doesn't,_if_ten_or_more": {"125 °C": 40}, "C left in broken ligands by its first dose": [9.4, 9.5, 3.7, 5.2, 6.7, 2.4, 0.13], "at_200_°C_where_the_cycles_give_no_growth": {"left_on_each_nm2": {"Ni*": 16, "Ni(CH2CHCH2)*": 2.8, "NiCl*": 2.6, "Cl*": 1.5}, "most_limiting_step": "H2* → 2 H*, in the dose and purge of H2. Its barrier on the bare face is 0.83 eV. Made ten times faster both ways, it raises the growth a few cycles later from 0.06 to 0.2, the most of 7 tried that pile up no residue. Over the last 20 of 200 more cycles the mean growth is 0.22 with that haste, and 0.064 without."}}, "RPBE": {"outcomes": {"50 to 100 °C": "no growth of NiSi2", "125 to 225 °C": "no growth of NiSi2, with solid C favoured", "250 °C": "unlimited growth, off the film's composition", "275 to 325 °C": "unlimited growth, off the film's composition, with solid C favoured", "350 to 650 °C": "unlimited growth, off the film's composition"}, "°C": [100, 150, 200, 250, 300, 350, 400], "Ni in a cycle": [0.0057, 0, 0.034, 2.3, 12, 140, 1200], "Si in a cycle": [0, 0, 0, 0, 0, 0, 0], "Ni from the precursor alone, with no sink for its carbon": [0, 0.023, 0.029, 1.4, 12, 140, 1200], "Ni from the precursor alone, if its residues can form solids, and its carbon graphite, with no barrier": [0, 0.023, 0.029, 1.4, 12, 140, 1200], "still_changing_in_the_last_cycle": "125 and 200 °C", "earlier_cycles_that_did_grow_where_the_last_doesn't,_if_ten_or_more": {"225 °C": 34}, "C left in broken ligands by its first dose": [9.4, 6.4, 1.7, 4.7, 7.1, 8.9, 0], "at_225_°C_where_the_cycles_give_no_growth": {"left_on_each_nm2": {"Ni*": 14, "CH2CHCH*": 2.0, "Ni(CH2CHCH2)*": 0.45}, "Ni in a cycle, as the mean of the last 20 of 200 more": 1.1, "most_limiting_step": "Ni(CH2CHCH2)* → Ni(CH2CCH2)* + H*, in the dose and purge of Si2Cl6. Its barrier on the bare face is 1.71 eV. Made ten times faster both ways, it raises the growth a few cycles later from 0.28 to 2.8, the most of 9 tried that pile up no residue. Over the last 20 of 200 more cycles the mean growth is 2.8 with that haste, and 1.1 without."}}, "rev-vdW-DF2, if every adsorbate crowds every other": {"50 to 150 °C": "no growth of NiSi2", "175 to 200 °C": "no growth of NiSi2, with solid C favoured", "225 to 250 °C": "no growth of NiSi2", "275 to 400 °C": "unlimited growth, off the film's composition, with solid C favoured", "425 to 650 °C": "unlimited growth, off the film's composition"}, "rev-vdW-DF2, if a metal atom can join or leave the film with one halogen, as at a kink": {"50 to 125 °C": "no growth of NiSi2", "150 to 200 °C": "no growth of NiSi2, with solid C favoured", "225 to 650 °C": "unlimited growth, off the film's composition, with solid C favoured"}}, "one_simulated_cycle": {"about": "Cycle 100 of rev-vdW-DF2's simulation at 225 °C, on each nm². Only the largest amounts are given.", "doses": [{"dose": "Ni(CH2CHCH2)2", "gases_given_off_less_taken_up": {"Ni(CH2CHCH2)2(g)": -0.18, "CH3CHCH2(g)": 0.076, "CH2CCH2(g)": 0.076}, "left_after_its_purge": {"Ni*": 16, "Ni(CH2CHCH2)*": 3.6, "NiCl*": 3.3, "Cl*": 0.59}, "change_in_solids": {"Ni(s)": -0.025}}, {"dose": "Si2Cl6", "gases_given_off_less_taken_up": {"CH3CHCH2(g)": 0.031, "CH2CCH2(g)": 0.03}, "left_after_its_purge": {"Ni*": 16, "Ni(CH2CHCH2)*": 3.6, "NiCl*": 3.3, "Cl*": 0.59}, "change_in_solids": {"Ni(s)": 0.052}}, {"dose": "H2", "gases_given_off_less_taken_up": {"CH3CHCH2(g)": 0.13, "H2(g)": -0.062, "CH2CCH2(g)": 0.0088}, "left_after_its_purge": {"Ni*": 16, "Ni(CH2CHCH2)*": 3.4, "NiCl*": 3.3, "Cl*": 0.59}, "change_in_solids": {"Ni(s)": 0.14}}], "atoms_still_piling_up_in_each_cycle": {"Cl": 0.0056, "Ni": 0.0053}}, "simulated_window_up_to_400_°C": {"rev-vdW-DF2": "none", "r²SCAN+rVV10": "none", "optB88-vdW": "none", "RPBE": "none", "agreement": "No functional has one.", "rev-vdW-DF2, if every adsorbate crowds every other": "none", "rev-vdW-DF2, if a metal atom can join or leave the film with one halogen, as at a kink": "none", "self-limited growth, without the window's other conditions": {"rev-vdW-DF2": "none", "r²SCAN+rVV10": "none", "optB88-vdW": "225 and 300 °C", "RPBE": "none"}}}